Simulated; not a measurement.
{"formula": "BaEr2CuO5", "space_group": "Pnma", "property": "the electronic and static permittivities, Born charges and optical vibrations at Γ", "method": {"name": "the dielectric response, starting from the crystal as relaxed in PBE+D3", "program": "Our DFT code and perhaps", "run_in": "PBE+D3", "as_run": ["Our DFT code calculated the response to a field by perturbation theory in PBE+D3, for the relaxed crystal, in its magnetic order and averaged over that order's domains."], "by_quantity": ["birefringence: PBE+D3, of the electrons alone, at long wavelengths; in size", "refractive index: PBE+D3, of the electrons alone, at long wavelengths"], "in_general": "Perturbation theory gives the electronic permittivity and, except in most magnets, the Born charges. Where it can't take the ground state's functional, another stands in. Harmonic vibrations give the ions' part. Against measurements, r²SCAN's electronic permittivity was typically 5% off (HSE06's 2%), at worst 31% high or 66% low, and the top frequency 3%. Across 120 crystals, r²SCAN's static permittivity was typically 4% off below 20, and 21% above. Our DFT code gives the electrons' response and force constants. A repeat uses VASP. Our own scripts take slopes where runs give only forces or Berry phases, impose symmetry and sum rules, find the modes, and apply Gonze and Lee's formulas.", "caveats": ["In our tests r²SCAN's ε∞ was 7% above measurement in GaAs, but 29% in Cu₂O, whose band edge has d states.", "Our PAW files hold the 4f electrons of Er in the core, as those of a trivalent ion, so its 4f moments and levels are left out unless a method treats that shell by name."]}, "caution": "Some of these results are doubtful; see the notes after them.", "structure": {"cell": {"a": 12.066, "b": 5.621, "c": 7.092}, "sites": [["Ba", "4c", 0.0951, 0.25, 0.0701], ["Er", "4c", 0.2123, 0.25, 0.6153], ["Er", "4c", 0.4258, 0.25, 0.8977], ["Cu", "4c", 0.3392, 0.25, 0.2837], ["O", "4c", 0.4, 0.25, 0.5838], ["O", "8d", 0.0671, -0.0047, 0.6629], ["O", "8d", 0.2272, 0.0026, 0.3576]], "relaxed_in": "PBE+D3", "starting_structure": "a measured one from the Crystallography Open Database"}, "values": {"electronic_permittivity": 6.49, "static_permittivity": null, "refractive_index": 2.547, "birefringence": 0.537, "lowest_optical_vibration_at_Γ_in_cm⁻¹": null, "highest_vibration_at_Γ_without_the_longitudinal_shift_in_cm⁻¹": null, "highest_vibration_at_Γ_with_the_longitudinal_shift_in_cm⁻¹": null}, "notes_on_the_results": {"notes": ["Our DFT code calculated the response to a field by perturbation theory in PBE+D3, for the relaxed crystal, in its magnetic order and averaged over that order's domains.", "Electronic permittivity ε∞, with the ions held: 7.11 along a, 7.51 along b and 4.85 along c, with a mean of 6.49. Well below the gap and above the vibrations, the mean gives a refractive index of 2.547, and the birefringence is 0.537. In PBE+D3, whose gaps are usually too narrow, the least direct gap is only 0.86 eV, so the index and the figures that follow from it may be too large. In our tests r²SCAN's ε∞ was 7% above measurement in GaAs, but 29% in Cu₂O, whose band edge has d states.", "Born charges in e, as means over directions, with their range over an element's sites: Ba +2.84, Er +3.66 to +4.15, Cu +1.49, O −2.63 to −2.36.", "The run for the vibrations at Γ was stopped at our time limit, so neither they nor the static permittivity are given."], "on_the_method": {"caveats": ["In PBE+D3, whose gaps are usually too narrow, the least direct gap is only 0.86 eV, so the index and the figures that follow from it may be too large."]}}, "run_times": {"this_calculation": ["Our DFT code, PBE+D3 DFPT Γ-point phonons, permittivity and Born charges with their ground state, unfinished (72 atoms, 32 k-points, spin-polarised): 15 h on 32 vCPUs (Intel Xeon).", "Our DFT code, PBE+D3 DFPT permittivity and Born charges with their ground state (72 atoms, 32 k-points, 144-point k-mesh for the field's response in a reduced basis, spin-polarised): 48 min on 32 vCPUs (AMD EPYC).", "Together these used 505 vCPU-hours."]}}